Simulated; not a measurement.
{"formula": "LaMn2AsN2", "space_group": "P2_1/m", "property": "Bader charges", "method": {"name": "r²SCAN, with Bader's analysis of the density", "program": "our DFT code", "known_error": "In our tests on over 100 crystals, our DFT code's and VASP's mean charges of an element differed by 0.01 e in the median, and by about 0.3 e at most, in perchlorates, where our DFT code's match a calculation with all the electrons."}, "notes": ["A Bader charge is not an oxidation state: in a salt it's usually smaller, and in an alloy it also counts how the atoms share the space.", "Our own script averages the atoms' charges, and gives any maximum of the density on a bond between two like atoms of a non-metal or metalloid to those atoms.", "Electrons between the atoms, as in an electride, count as an atom's unless the density has a maximum there.", "The remaining notes are on the crystal's structure and ground state.", "r²SCAN can give a metal moments that are too large, or that the real one lacks, and can choose the wrong order."], "caution": "The crystal's structure or ground state is in some doubt; see the notes after the results.", "structure": {"cell": {"a": 5.949, "b": 4.765, "c": 7.038, "beta": 109.92}, "sites": [["La", "2e", 0.1881, 0.25, 0.3637], ["Mn", "4f", 0.3761, 0.4999, 0.8184], ["As", "2e", 0.747, 0.25, 0.9343], ["N", "2e", 0.1418, 0.25, 0.6946], ["N", "2e", 0.597, 0.25, 0.3673]], "relaxed_in": "r²SCAN", "starting_structure": "a calculated one from the Alexandria database"}, "values": {"mean_charges_e": {"La": 1.92, "Mn": 0.81, "As": -0.83, "N": -1.35}, "mean_basin_volumes_Å3": {"La": 20.5, "Mn": 10.2, "As": 24.5, "N": 14.2}}, "ground_state": {"method": "r²SCAN", "program": "our DFT code", "energy_above_hull_meV_per_atom": 282, "magnetic_order": "antiferromagnetic", "kind_of_order_is_decided_in_this_method": false}, "notes_on_the_results": {"notes": ["The remaining notes are on the crystal's structure and ground state.", "The magnetic order is undecided, since the lowest states are too close to rank with confidence.", "Against the structure on which the magnetic orders were first compared, the lowest one's relaxation shifts atoms by up to 0.06 Å.", "The ground state's bands, in r²SCAN, touch or overlap only slightly, and that functional can close a real gap."]}, "run_times": {"this_property": ["Our DFT code, r²SCAN single point with Bader charges (24 atoms, 280 k-points, spin-polarised): 4.3 min on 16 vCPUs (AMD EPYC)."]}}